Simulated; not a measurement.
{"formula": "RbLaZnSe3", "space_group": "Cmcm", "property": "spin–orbit splittings at the band edges", "method": {"name": "r²SCAN with spin–orbit coupling", "program": "dft", "known_error": "In our tests on 11 semiconductors with no atom heavier than tellurium, r²SCAN's split-off energies were typically 5% under the measured ones (in Carrier and Wei, arXiv:cond-mat/0403409), while its gaps are usually too narrow, and its spin splittings have had only one test against measurement (Sakano et al., arXiv:1205.3005)."}, "notes": ["The bands, and so the gap, were made self-consistent with spin–orbit coupling, with no atom moved.", "The crystal has an inversion, which with time reversal keeps every level twofold, so no band's spins are split.", "The remaining notes are on the crystal's structure and ground state.", "The gap in r²SCAN+rVV10 is typically 20 to 30% too narrow, by our tests."], "structure": {"cell": {"a": 4.295, "b": 14.832, "c": 11.448}, "sites": [["Rb", "4c", 0, 0.2574, 0.25], ["La", "4a", 0, 0, 0], ["Zn", "4c", 0, 0.5405, 0.25], ["Se", "4c", 0, 0.9403, 0.25], ["Se", "8f", 0, 0.3708, 0.5719]], "relaxed_in": "r²SCAN+rVV10", "starting_structure": "a calculated one from the Alexandria database"}, "values": {"r²SCAN_gap_without_the_coupling_eV": 2.55, "r²SCAN_gap_with_the_coupling_eV": 2.47, "valence_top_at": "Γ", "conduction_bottom_at": "Γ", "valence_spin_splitting_meV": 0, "valence_spin_splitting_coefficient_α_eV_Å": 0, "conduction_spin_splitting_meV": 0, "conduction_spin_splitting_coefficient_α_eV_Å": 0}, "ground_state": {"method": "r²SCAN+rVV10", "program": "dft", "energy_above_hull_meV_per_atom": 15, "magnetic_order": "none"}, "notes_on_the_results": {"notes": ["Without the coupling, neither edge is a threefold level that lies clear of the other bands, so no split-off energy is given."]}, "run_times": {"this_property": ["r²SCAN single point, 2 runs (12 atoms): 9 s (24 k-points) and 17 s (120 k-points) on 4 vCPUs (AMD EPYC).", "r²SCAN single point with band energies (12 atoms, 24 k-points, bands at 56 k-points): 8 s on 16 vCPUs (AMD EPYC).", "r²SCAN single point with band energies (12 atoms, 24 k-points, bands at 4 k-points): 11 s on 4 vCPUs (AMD EPYC).", "r²SCAN+SOC single point with band energies (12 atoms, 24 k-points, with a search for the band edges over many further k-points): 23 s on 16 vCPUs (AMD EPYC).", "Together these used 11 vCPU-minutes."]}}